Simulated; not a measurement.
{"formula": "TlThSe2Cl", "space_group": "P2_1/m", "property": "refractive index and optical absorption", "method": {"name": "r²SCAN+rVV10 by independent particles, moved to HSE06's gap, without excitons, local fields, phonons or spin–orbit coupling", "program": "dft", "known_error": "In our tests on 54 crystals with direct gaps over 1.2 eV, it missed the refractive index measured below the gap by 3% on average, while Abbe numbers were about a quarter too high, and absorption near the edge was often only half the measured."}, "notes": ["If p, d or f levels of Tl form a band edge, spin–orbit coupling mixes them, which can brighten a weak or forbidden transition, though not one that parity forbids, and can shrink the spread between polarisations.", "The onsets share the error of HSE06's gap. In our tests on 150 semiconductors to which it gave 1 to 4 eV, HSE06 missed the measured gap by 0.3 eV on average, and was up to about 1 eV too narrow in ionic ones.", "In our tests on five halides of Tl or Pb, HSE06's gap with the coupling was 0.4 to 1.0 eV narrower than the measured one.", "Coordinates of k are in the reciprocal axes of the conventional cell.", "The remaining notes are on the crystal's structure and ground state.", "Without spin–orbit coupling, the gap in r²SCAN+rVV10 of a halide of Tl or Pb is typically about 10% too narrow."], "values": {"refractive_index_at_long_wavelengths": 2.41, "electronic_permittivity": 5.82, "refractive_index_at_589_nm": 2.6, "refractive_index_at_589_nm_by_polarisation": {"nearly perpendicular to the ab plane": 2.41, "at 3° from a": 2.63, "along b": 2.73}, "birefringence_at_long_wavelengths": 0.23, "birefringence_at_589_nm": 0.314, "abbe_number": 9.6, "onset_of_direct_absorption_at_1_per_μm_eV": 3.1, "onset_above_band_gap_eV": 0.44, "onset_of_direct_absorption_at_10_per_μm_eV": 3.5, "direct_absorption_at_589_nm_per_μm": 0, "efficiency_of_an_ideal_solar_cell_0.5_μm_thick_by_direct_absorption_percent": 3.5}, "structure": {"cell": {"a": 8.897, "b": 4.271, "c": 9.039, "beta": 105.77}, "sites": [["Tl", "2e", 0.1905, 0.25, 0.2411], ["Th", "2e", 0.6881, 0.25, 0.1711], ["Se", "2e", 0.1107, 0.25, 0.8663], ["Se", "2e", 0.5433, 0.25, 0.8333], ["Cl", "2e", 0.7776, 0.25, 0.4751]], "relaxed_in": "r²SCAN+rVV10", "starting_structure": "a calculated one from the Alexandria database"}, "ground_state": {"method": "r²SCAN+rVV10", "program": "dft", "energy_above_hull_meV_per_atom": 59, "magnetic_order": "none"}, "notes_on_the_results": {"notes": ["Every transition is moved up by 0.30 eV, which makes the least direct gap 2.90 eV, as in HSE06. The band gap in HSE06 is 2.67 eV, and without phonons nothing is absorbed between the two.", "The transition across r²SCAN+rVV10's least direct gap, at the zone-boundary point k = (0.5, 0, 0), is weak: its Kane energy 2|p|²/m is 0.17 eV, as a mean over polarisations. That is summed over the 2 transitions within about 0.03 eV of the lowest. The first transition at that point whose mean Kane energy is 1 eV or more lies 0.68 eV higher.", "Some polarisation reaches 1 per μm at 3.03 eV, and at 3.31 eV all of them do, a spread of 0.28 eV. The first polarisation lies along a and the last perpendicular to the ab plane, 89° apart.", "Up to 10 eV, the mean ε₂, smoothed by 0.1 eV, has peaks of 8.9 at 5.4 eV and 4.6 at 8.7 eV.", "Sunlight (AM1.5G) offers 4.3 mA/cm² above the band gap of 2.67 eV, of which a film 500 nm thick on a mirror, with no reflection at its front, absorbs 1.6 by direct transitions. With only the radiative loss of a perfect absorber with that gap, a film's efficiency would be 3.5%."]}, "run_times": {"this_property": ["HSE06 single point with band energies (10 atoms, 48 k-points, bands at 6 k-points): 45 s on 16 vCPUs (Intel Xeon).", "r²SCAN+rVV10 single point with independent-particle optics (10 atoms, 48 k-points, 146 bands, k·p interpolation between the k-points): 1.8 min on 4 vCPUs (Intel Xeon).", "r²SCAN+rVV10 single point with independent-particle optics (10 atoms, 48 k-points, 1 k-point for the optics, 48 empty bands): 46 s on 4 vCPUs (Intel Xeon).", "Together these used 22 vCPU-minutes."]}}